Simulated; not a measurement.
{"formula": "Sc4Co2Ir", "space_group": "R-3m", "property": "a calculation that gave no result", "of": {"calculation": "the spins' linear response", "settings": {"transition": "Néel", "functional": "r2SCAN"}}, "method": {"name": "the spins' linear response, for the crystal as relaxed in r²SCAN", "program": "dft"}, "notes": ["The remaining notes are on the crystal's structure and ground state.", "r²SCAN puts the magnetic metals Cr, Fe and Co too low in energy beside many of their compounds, so one that has been made can seem unstable, most of all where that element is among its competing phases."], "caution": "The crystal's structure or ground state is in some doubt; see the notes after the results.", "structure": {"cell": {"a": 4.454, "c": 21.636}, "sites": [["Sc", "6c", 0, 0, 0.1269], ["Sc", "6c", 0, 0, 0.3785], ["Co", "6c", 0, 0, 0.2533], ["Ir", "3a", 0, 0, 0]], "relaxed_in": "r²SCAN", "starting_structure": "a calculated one from the Alexandria database"}, "ground_state": {"method": "r²SCAN", "program": "dft", "energy_above_hull_meV_per_atom": 138, "magnetic_order": "antiferromagnetic"}, "notes_on_the_results": {"notes": ["The calculation in r²SCAN gave no ordering temperature. The response couldn't be completed, as happens where a moment dies on the finer mesh or the state is unstable, so there are no values.", "The remaining notes are on the crystal's structure and ground state.", "Only some starts reach its moments, and DFT often gives such a metal moments that the real one lacks, so this one's may not be real.", "In its magnetic order, a distortion strains the crystal by up to 0.6% and shifts atoms by up to 0.01 Å, which is averaged out in the structure that is given."]}, "run_times": {"this_calculation": ["r²SCAN single point (14 atoms, 54 k-points, spin-polarised, light settings): 26 s on 4 vCPUs (Intel Xeon).", "r²SCAN single point with exchange couplings, stopped by an error (14 atoms, 378 k-points, spin-polarised): 3.0 min on 32 vCPUs (Intel Xeon).", "Together these used 98 vCPU-minutes."]}}